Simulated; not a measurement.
{"formula": "TaNb3Ru2", "space_group": "Cmmm", "property": "Mössbauer parameters", "of": {"nucleus": "99Ru"}, "method": {"name": "r²SCAN", "program": "dft", "known_error": "In our tests its isomer shifts missed 11 measured ones by 0.06 mm/s on average, of a range of 1.9."}, "notes": ["The parameters are for atoms at rest. Velocities are for the γ ray of 89.4 keV. The coupling is eQVzz, for the excited level's tabulated quadrupole moment Q of +231 mb (Stone, IAEA, INDC(NDS)-0833, 2021).", "The isomer shift is against Ru metal, from the density at the nucleus by a straight line that is fitted to the measured shifts of 11 sites. Four of those are complex ions, which we calculated in salts of our own choice. We haven't compared this nucleus's calculated couplings with measured ones.", "Spin–orbit coupling is left out, which can move the gradients at and beside Ta. In our tests it moved some heavy elements' by next to nothing, and Bi's in Bi₂Se₃ by over half."], "structure": {"cell": {"a": 4.526, "b": 13.673, "c": 3.184}, "sites": [["Ta", "2a", 0, 0, 0], ["Nb", "2c", 0.5, 0, 0.5], ["Nb", "4j", 0, 0.1681, 0.5], ["Ru", "4i", 0, 0.3306, 0]], "relaxed_in": "r²SCAN", "starting_structure": "a calculated one from the Alexandria database"}, "values": {"sites": {"Ru": {"isomer_shift_mm_per_s": 0.03, "quadrupole_coupling_mm_per_s": 0.34, "Vzz_1e21_V_per_m2": 4.42, "asymmetry": 0.17, "Vzz_axis": "along c"}}}, "ground_state": {"method": "r²SCAN", "program": "dft", "energy_above_hull_meV_per_atom": 62, "magnetic_order": "none"}, "notes_on_the_results": {"notes": ["By Löwdin's projections, Ru's d orbitals hold 7.27 electrons, and dxy + dx²−y² − (dxz + dyz)/2 − dz² is +0.03, with z along the axis of Vzz. These counts move charge from anions to cations, so they compare only between sites with like neighbours, and to about 0.03 electron. A positive imbalance makes Vzz more positive, but uneven p orbitals, which aren't counted, often outweigh it."]}, "run_times": {"this_property": ["r²SCAN single point with electric field gradients (6 atoms, 3,888 k-points): 18 s on 16 vCPUs (AMD EPYC).", "r²SCAN single point with electric field gradients (6 atoms, 1,920 k-points): 27 s on 4 vCPUs (AMD EPYC).", "r²SCAN single point (6 atoms, 936 k-points): 22 s on 4 vCPUs (AMD EPYC).", "Together these used 8.1 vCPU-minutes."]}}